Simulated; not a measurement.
{"formula": "KCuFeSe2", "space_group": "I-4m2", "property": "band gap", "method": {"name": "HSE06, without phonons or spin–orbit coupling", "program": "dft", "known_error": "In our tests on 44 magnetic insulators of 3d metals, HSE06 missed the measured gap, mostly an edge of absorption, by 0.7 eV on average, and was usually too wide."}, "notes": ["Whether the gap is direct is judged in the zone of the magnetic cell, which is twice as large as the crystal's primitive cell and folds its bands.", "HSE06 can open a false gap in a magnetic chalcogenide, pnictide or intermetallic compound of V, Cr, Fe, Co or Ni that is really a metal, or make a real gap far too wide: in one of our tests three times the measured one.", "The remaining notes are on the crystal's structure and ground state.", "r²SCAN's large moments can open a gap in a chalcogenide or pnictide of Fe, Co or Ni that is really a metal, as FeSe is, though a real gap may also be over twice as wide.", "r²SCAN can choose the wrong magnetic order, or give one to a crystal that really has none."], "caution": "The crystal's structure or ground state is in some doubt; see the notes after the results.", "structure": {"cell": {"a": 4.023, "c": 13.749}, "sites": [["K", "2a", 0, 0, 0], ["Cu", "2c", 0, 0.5, 0.25], ["Fe", "2d", 0, 0.5, 0.75], ["Se", "4e", 0, 0, 0.3556]], "relaxed_in": "r²SCAN", "starting_structure": "a calculated one from the Materials Project"}, "values": {"band_gap_eV": 2.18, "gap_type": "indirect", "least_direct_gap_eV": 2.46}, "ground_state": {"method": "r²SCAN", "program": "dft", "energy_above_hull_meV_per_atom": 54, "band_gap_eV": 0.38, "magnetic_order": "antiferromagnetic", "kind_of_order_is_decided_in_this_method": false}, "notes_on_the_results": {"notes": ["The remaining notes are on the crystal's structure and ground state.", "The magnetic order is undecided, since the states that were compared may fill their orbitals differently.", "In its magnetic order, a distortion strains the crystal by up to 0.7%, which is averaged out in the structure that is given."]}, "run_times": {"this_property": ["HSE06 single point with band energies (10 atoms, 36 k-points, bands at 6 k-points, spin-polarised): 75 s on 16 vCPUs (Intel Xeon)."]}}